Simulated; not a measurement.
{"formula": "Li2Ti6O13", "space_group": "C2/m", "property": "point defect", "of": {"defect": "Nb on Ti's site", "site": ["Ti", "4i", 0.115, 0, 0.0939]}, "method": {"name": "r²SCAN supercell at one k-point, searched from several starting structures in PBEsol, relaxed in VASP, given its energies by single points in our DFT code, corrected for its size, and set against HSE06's band edges", "program": "VASP 6.6.1 for the supercells' structures, with our DFT code for their energies, our DFT code for the band edges and the permittivity, and pydefect 0.10.1 for the correction", "known_error": "Twenty donors' levels were 0.15 eV from measured ones on average, but the seven deeper than 0.1 eV were 0.4 off and the worst 1.4; formation energies were 0.5 eV off for Schottky and Frenkel pairs, nearly all in halides, and a like calculation of neutral oxygen vacancies was 0.8 eV off. All those tests but the oxygen vacancies' had VASP's energies for the supercells, and not our DFT code's. The cells weren't relaxed again in our DFT code, which would usually change the energies only slightly."}, "notes": ["Charges from +1 to −1 were calculated, in a supercell of 63 atoms whose images lie 9.5 Å apart. There, at one mean-value k-point, away from Γ, VASP relaxed twelve defect structures with PBEsol, and then, with r²SCAN, the best at each charge that the defect held. A relaxation stops, often at its first step in the second functional, once it is predicted to gain under 4 meV more in the first or 8 meV in the second, and that gain is counted. One that runs out of steps may have up to 50 meV left. The size correction (after Kumagai and Oba) uses a static permittivity of 15 to 43 by axis. Of three sites it is on the one that is lowest at a charge of +1, by 0.10 and 0.23 eV in PBEsol. Its other charges were started only there, and on another site its levels may differ.", "Only the nearest neighbours are listed, so longer bonds may be left out. In such a compound of Ti, HSE06's gap may be too wide as well as too narrow, and the levels' depths err with it. The edges' error also passes into the formation energies of charged states, and of those with a shallow or localised carrier.", "The remaining notes are on the crystal's structure and ground state.", "In a wide-gap oxide of Ti, V, Nb, Ta, Mo or W, the gap in r²SCAN is typically 0 to 15% below the measured edge of absorption, by our tests."], "caution": "Some of these results are doubtful; see the notes after them.", "values": {"host_band_gap_eV": 4.63, "stable_charges": [1], "further_charges_may_be_stable": true, "transition_levels": [], "formation_energy_with_fermi_level_at_valence_band_top_eV": {"+1": -3.69}, "formation_energy_with_fermi_level_in_mid_gap_eV": -1.37, "growth_for_these_energies": {"favours_the_defect": "most", "chemical_potentials_from_elements_at_0_K_eV": {"Nb": -1.48, "Ti": -2.87}, "in_equilibrium_with": ["the phases into which the crystal would decompose, in its place", "solid TiO₂ from the Materials Project", "solid Li₂TiO₃ from the Materials Project", "solid LiNbO₃ from the Materials Project", "solid LiNbO₂ from the Materials Project"]}}, "structure": {"cell": {"a": 15.377, "b": 3.743, "c": 9.163, "beta": 99.5}, "sites": [["Li", "4i", 0.049, 0, 0.7527], ["Ti", "4i", 0.115, 0, 0.0939], ["Ti", "4i", 0.167, 0, 0.4354], ["Ti", "4i", 0.2295, 0, 0.7711], ["O", "2a", 0, 0, 0], ["O", "4i", 0.0736, 0, 0.2879], ["O", "4i", 0.1292, 0, 0.6129], ["O", "4i", 0.1584, 0, 0.9049], ["O", "4i", 0.2389, 0, 0.2432], ["O", "4i", 0.2958, 0, 0.5725], ["O", "4i", 0.3531, 0, 0.8878]], "relaxed_in": "r²SCAN", "starting_structure": "a measured one from the Crystallography Open Database"}, "ground_state": {"method": "r²SCAN", "program": "our DFT code", "energy_above_hull_meV_per_atom": 27, "magnetic_order": "none"}, "notes_on_the_results": {"notes": ["Aligned by the mean electrostatic potential, HSE06's valence-band top lies 0.66 eV below r²SCAN's, and its conduction-band bottom 0.57 eV above r²SCAN's, whose gap is 3.41 eV with the supercell's settings. Unless it is said below, a deep level stays put while those edges move, so its depth changes by that edge's shift.", "The formation energies and levels are from single points in our DFT code with r²SCAN, at the same k-point, on the structures that VASP relaxed: the perfect cell's and the defect's at charges of +1 and 0, and also as the trapped electron distorts it. The elements' energies are our DFT code's too, as the chemical potentials are. The structures, the spins, the orbitals that decide which states count and the relaxation that follows a capture are VASP's. So are r²SCAN's own gap and band edges above, and the energy by which the perfect crystal traps a carrier, which therefore compares only roughly with the energies here.", "It isn't known whether the defect can turn negative.", "At a charge of +1, it has 6 O at 1.86 to 2.20 Å, where Ti had 6 O at 1.83 to 2.15 Å. At a charge of 0 the defect has the localised electron. 57% of its orbital is on one Ti, with 8% on one Nb and 14% in all on two more Ti nearby. The first Ti's 6 bonds to O, of 1.81 to 2.16 Å, change by between −0.02 and +0.08 Å.", "These energies put the crystal 27 meV per atom above its competing phases of other formulas, which is within the functional's error, so it is taken as level with them, which narrows the chemical potentials' range or fixes them.", "The following capture's numbers are only for information, and aren't settled, since the energy of one of its two charges isn't. At a charge of 0 the defect can capture a hole from the valence-band top, which frees 4.18 eV. The atoms then move, by 1.0 amu^½ Å in mass-weighted distance, and give 0.57 eV to phonons, so the emission peaks at 3.61 eV. Of that relaxation, 0.31 eV is the correction for the cell's size, mostly for the ions' polarisation beyond it. The motion and its forces are only those within the cell. By the forces that set off that motion, the phonons' mean energy is 86 meV, and so the Huang–Rhys factor is 6.7. That makes the band 0.52 eV wide at half its height in the cold, and 0.54 eV at 300 K. The two states' parabolas cross 5.7 eV up, which is the classical barrier to capture without light. Any error in HSE06's gap passes into these energies.", "Where Nb has a partly filled d or f shell, its levels are less sure, since r²SCAN misplaces such a shell. At a charge of −1 the extra electrons spread widely from each of the search's usual starting structures that settled in PBEsol, whose conduction band lies too low. So four distorted starting structures were relaxed again at a k-point where that band lies 0.06 eV higher. None gave a settled structure with those electrons localised in the gap. A DX centre isn't ruled out.", "An electron traps itself beside it by 0.48 eV, and in the perfect crystal by 0.43 eV, both by VASP, so the defect hardly binds it, and the energy and levels at a charge of 0 aren't counted.", "These numbers aren't settled, and are only for information. With the Fermi level at the valence-band top, the formation energy came out at 0.50 eV at a charge of 0. A localised carrier's energy is from an orbital of the distorted cell without it, and moves with its band edge from r²SCAN to HSE06. Counted from the valence-band top, the runs put the level (+1/0) at 4.18 eV.", "O₂ is taken as no richer than at 1000 K and 1 bar, and all else is at 0 K. With the Fermi level less than 3.69 eV above the valence-band top its energy is below zero, so it would form until it had pushed the Fermi level back."]}, "run_times": {"this_property": ["Our DFT code, r²SCAN single point (21 atoms, 36 k-points): 12 s on 4 vCPUs (Intel Xeon).", "Our DFT code, HSE06 single point with band energies (21 atoms, 25 k-points, bands at 5 k-points): 92 s on 16 vCPUs (Intel Xeon).", "Our DFT code, r²SCAN single point with band energies (21 atoms, 80 k-points, bands at 4 k-points): 22 s on 4 vCPUs (Intel Xeon).", "Our DFT code, r²SCAN DFPT Γ-point phonons, permittivity and Born charges with their ground state (21 atoms, 36 k-points, further k-points of its own for the field's response): 48 s on 16 vCPUs (AMD EPYC).", "pydefect, finite-size charge corrections, 20 runs: 2 to 4 s each on 4 vCPUs, summing to 52 s.", "Our DFT code, r²SCAN single point, 4 runs (63 atoms, 1 k-point): from 12 s to 33 s (spin-polarised) on 4 vCPUs (Intel Xeon), summing to 73 s.", "Our DFT code, r²SCAN single point with band energies (21 atoms, 80 k-points, bands at 13 k-points): 15 s on 4 vCPUs (Intel Xeon).", "Its runs, timed or not, include those on the perfect crystal, and any on an element, but not those behind its hull of competing phases."]}}